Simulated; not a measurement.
{"formula": "Mg3VO4", "space_group": "Cmmm", "property": "surface energy and band edges", "of": {"face": "(2 4 1)", "termination": "Mg3VO4, with Mg3VO4 at 1.50 Å beneath it as cut"}, "method": {"name": "r²SCAN+U (U = 1 eV on V) on a slab, with HSE06 for the band edges that are marked so", "program": "dft", "known_error": "Magnets with a gap are untested, and on ten faces of other crystals ionisation energies were on average 0.8 eV too low in r²SCAN and 0.4 eV off in HSE06, and up to 1.7 and 1.1 too low. No slab in those tests had a U."}, "notes": ["The slab was started in the crystal's magnetic order, and no other was tried at the face.", "The band edges are the crystal's own, and leave out the face's states in the gap.", "The moments are sizes, for each element's outermost atoms, however deep those lie. Each is within a sphere whose radius is about 0.4 of its atom's shortest bond, so a change in that bond at the face changes the value by that alone.", "The cut breaks 23.6 Mg–O (2.08 to 2.12 Å) and 7.9 V–O (2.15 Å) bonds per nm², for the two new faces together.", "With a U, the d or f electrons at a face may have several states, and no other was sought.", "The slab is bare and stoichiometric. A learned potential (PET-OMat) chose its cut and starting positions, from which r²SCAN+U relaxed it, with its middle held. A reconstruction may have been missed.", "The remaining notes are on the crystal's structure and ground state.", "In our tests on oxides, the gap in r²SCAN with a U missed measured ones by 0.5 eV on average, and was about as often too wide as too narrow.", "r²SCAN+U can choose the wrong magnetic order, or give one to a crystal that really has none."], "caution": "The crystal's structure or ground state is in some doubt; see the notes after the results.", "values": {"surface_energy_J_per_m2": 2.39, "ionisation_energy_eV": 3.82, "electron_affinity_eV": 1.28, "ionisation_energy_hse06_eV": 4.3, "electron_affinity_hse06_eV": 1.07, "gap_at_face_eV": 0.7, "filled_surface_states_above_valence_top_eV": 0.38, "empty_surface_states_below_conduction_bottom_eV": 1.45, "tensile_surface_stress_averaged_over_directions_N_per_m": 0.8, "outer_atoms_move_out_from_slab_middle_A": {"O": {"least": -0.2, "greatest": -0.08}, "Mg": {"least": -0.2, "greatest": 0.0}, "V": 0.11}, "moment_within_spheres_of_topmost_atoms_μB": {"V": 2.35}, "their_moment_within_spheres_in_the_crystal_μB": {"V": 2.2}}, "structure": {"cell": {"a": 6.017, "b": 8.494, "c": 2.976}, "sites": [["Mg", "2a", 0, 0, 0], ["Mg", "4f", 0.25, 0.25, 0.5], ["V", "2b", 0.5, 0, 0], ["O", "4h", 0.2414, 0, 0.5], ["O", "4i", 0, 0.2467, 0]], "relaxed_in": "r²SCAN+U (U = 1 eV on V)", "starting_structure": "a calculated one from the Open Quantum Materials Database", "slab": {"atoms": 176, "thickness_A": 16.5, "surface_cell": {"a": 6.0, "b": 16.93, "gamma": 90.4}}}, "ground_state": {"method": "r²SCAN+U", "program": "dft", "energy_above_hull_meV_per_atom": 6, "magnetic_order": "antiferromagnetic"}, "notes_on_the_results": {"notes": ["The remaining notes are on the crystal's structure and ground state.", "The lowest calculated mixture of competing phases rests on the fitted energy of V, with which that metal's compounds are usually off by 0.1 eV for each of its atoms, and seldom by over 0.3. Alloys and other metal-rich compounds of V are left out in r²SCAN+U, and one of them might lower the mixture."]}, "run_times": {"this_property": ["The learned potential PET-OMat, first guess at the structure, which DFT may not use (16 atoms): 9 s on 4 vCPUs (AMD EPYC).", "The learned potential PET-OMat, screening and relaxations of candidate slabs, 4 runs: from 16 s (at most 96 atoms) to 3.9 min (at most 96 atoms, 12 faces) on 16 vCPUs (AMD EPYC), summing to 6.6 min.", "r²SCAN+U single point, 11 runs (spin-polarised): from 19 s (48 atoms, 9 k-points, cell with vacuum) to 4.7 min (176 atoms, 10 k-points, cell with vacuum) on 16 vCPUs (AMD EPYC), summing to 13 min.", "r²SCAN+U single point, 2 runs (16 atoms, 96 k-points, spin-polarised): 21 to 22 s each on 4 vCPUs (AMD EPYC).", "r²SCAN+U relaxation in a fixed cell, 6 runs (spin-polarised, cell with vacuum): from 32 s (80 atoms, 9 k-points, 4 steps) to 5.0 min (176 atoms, 8 k-points, 6 steps) on 16 vCPUs (AMD EPYC), summing to 9.0 min.", "r²SCAN+U single point with band energies, 3 runs (spin-polarised, cell with vacuum): from 3.3 min (128 atoms, 8 k-points, bands at 22 k-points) to 20 min (176 atoms, 10 k-points, bands at 22 k-points) on 16 vCPUs (AMD EPYC), summing to 27 min.", "r²SCAN+U single point with band energies (16 atoms, 48 k-points, bands at 1 k-point, spin-polarised): 12 s on 4 vCPUs (AMD EPYC).", "HSE06 single point with band energies (16 atoms, 48 k-points, bands at 3 k-points, spin-polarised): 38 s on 16 vCPUs (AMD EPYC).", "HSE06 single point (48 atoms, 9 k-points, spin-polarised, cell with vacuum): 33 min on 16 vCPUs (AMD EPYC).", "HSE06 single point (112 atoms, 3 k-points, spin-polarised, cell with vacuum): 1.8 h on 32 vCPUs (AMD EPYC).", "HSE06 single point, unfinished (80 atoms, 6 k-points, spin-polarised, cell with vacuum): 5.5 h on 16 vCPUs (AMD EPYC).", "Together these used 171 vCPU-hours.", "These runs were for 3 cuts of its faces together."]}}